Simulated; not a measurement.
{"material": "amorphous Sn₅₀In₂₅Zn₂₅ oxide", "nominal_atomic_percent": {"In": 9.52, "O": 61.9, "Sn": 19.05, "Zn": 9.52}, "how_its_cells_were_made": "The learned potential PET-MAD-S 1.6 cooled 6 melts of about 100 atoms (starting temperature 3600 to 4000 K) at 80 to 88 K/ps, with its pressure corrected to DFT's, to 45% of their starting temperature, and then to 300 K in a few ps. VASP, in r²SCAN+rVV10 without spin, then relaxed each glass's atoms and volume at 0 K. Springs kept the hot anions from pairing. So fast a quench leaves more disorder than a real glass has, and the composition may really crystallise or unmix.", "cell": "Number 4 of 6. One cell's values scatter about the glass's.", "atoms_in_the_cell": {"In": 10, "O": 62, "Sn": 19, "Zn": 9}, "structure": {"method": "A learned potential's quench, last relaxed in r²SCAN+rVV10 by our DFT code.", "cubic_cell_side_angstrom": 10.862, "positions_angstrom": {"In": [[5.76, 2.05, 4.48], [6.11, 3.96, 9.76], [0.37, 2.76, 5.88], [2.08, 1.93, 9.88], [4.26, 1.19, 7.66], [8.66, 0.04, 5.96], [0.43, 4.69, 9.36], [1.12, 9.28, 4.82], [4.69, 1.28, 1.5], [1.26, 3.15, 1.91]], "O": [[1.52, 4.66, 6.01], [10.39, 9.97, 7.0], [3.59, 0.17, 3.19], [3.73, 8.1, 8.87], [8.42, 7.21, 1.23], [2.87, 0.18, 8.92], [3.65, 5.84, 3.26], [8.06, 1.43, 2.65], [6.62, 3.07, 0.71], [1.58, 3.71, 10.78], [9.49, 8.87, 9.89], [8.14, 9.02, 6.45], [3.65, 6.53, 6.36], [4.55, 4.81, 0.21], [4.81, 2.82, 2.83], [5.35, 7.71, 10.77], [6.35, 5.39, 3.38], [2.3, 6.91, 0.34], [9.14, 10.04, 1.84], [2.39, 9.5, 6.5], [10.47, 1.86, 1.64], [6.91, 0.2, 4.68], [7.35, 5.8, 10.09], [2.31, 5.82, 8.59], [1.16, 5.05, 2.84], [6.85, 9.77, 10.42], [10.81, 3.35, 7.9], [5.98, 2.29, 8.38], [3.45, 9.46, 0.64], [2.52, 1.45, 1.06], [9.71, 4.2, 5.31], [2.41, 8.57, 3.16], [7.81, 4.13, 8.2], [0.26, 0.88, 9.3], [1.65, 2.69, 3.98], [4.31, 1.33, 5.66], [8.48, 1.18, 10.42], [9.99, 9.46, 4.21], [5.11, 8.1, 4.65], [10.43, 6.33, 10.19], [6.82, 6.21, 5.91], [9.83, 1.4, 4.93], [7.24, 3.27, 5.15], [4.34, 4.23, 5.45], [5.51, 10.38, 8.21], [0.94, 8.48, 8.65], [7.48, 7.83, 8.51], [5.11, 5.38, 8.41], [9.52, 3.69, 10.5], [0.21, 7.58, 1.88], [7.51, 8.53, 3.45], [5.61, 10.25, 1.97], [9.53, 6.48, 7.32], [8.79, 4.3, 2.25], [8.27, 1.14, 7.73], [0.96, 7.42, 5.85], [1.08, 0.07, 3.39], [5.07, 0.83, 10.4], [3.17, 2.96, 8.25], [1.54, 1.11, 6.37], [9.37, 6.49, 4.19], [0.73, 9.88, 0.5]], "Sn": [[3.96, 6.4, 10.03], [7.3, 5.97, 7.86], [8.57, 2.64, 1.08], [2.07, 6.73, 2.34], [1.2, 10.63, 7.85], [7.36, 7.83, 10.54], [6.87, 0.63, 9.28], [2.19, 10.37, 1.8], [7.31, 10.4, 2.8], [3.4, 4.66, 7.22], [9.35, 8.05, 2.83], [0.5, 8.0, 10.66], [10.04, 0.59, 3.14], [2.42, 7.69, 7.4], [4.68, 9.62, 9.98], [10.65, 5.87, 5.72], [8.14, 4.76, 4.08], [9.42, 8.42, 7.89], [5.01, 6.11, 4.79]], "Zn": [[6.89, 8.28, 5.32], [5.47, 4.45, 1.9], [9.6, 2.26, 8.94], [2.67, 1.16, 4.64], [4.47, 9.31, 3.4], [7.39, 2.79, 6.97], [9.91, 10.7, 10.71], [2.62, 4.36, 4.24], [8.98, 5.46, 0.45]]}}, "density": {"method": "The volume that VASP's r²SCAN+rVV10 gave after the learned potential's quench.", "known_error": "It was 4% from the measured density (root mean square) in 45 oxide glasses and dense films.", "g_per_cm3": 6.46}, "thermal_conductivity": {"method": "Calculated by the harmonic theory of Allen and Feldman, in r²SCAN+rVV10 without spin, by our plane-wave PAW DFT code. That relaxed the cell's atoms again at its volume, to 0.003 eV/Å, and found its force constants by perturbation theory, at 500 eV and Γ. They were interpolated to 4×4×4 wavevectors, with the long-ranged forces of the Born charges. A mode's diffusivity sums its couplings to the others by the heat flux, and we gave that sum's delta function a Gaussian's standard deviation of 1 meV, which is four spacings of the lower half of the modes. The modes have Bose–Einstein statistics, and the structure is frozen at every temperature. Anharmonicity, the long free paths of sound waves, any electrons' heat and a film's interfaces are left out.", "known_error": "It usually reads low, and it failed its check on films. For about 55 bulk oxide glasses at room temperature, it gave a median 0.8 of the measured value, and 0.65 to 1.1 for eight in ten. About a quarter of those were measured as diffusivities, which we multiplied by our own heat capacities. For 19 oxide and nitride films the median was 0.8 too, but that range was 0.5 to 1.6, and it predicted the changes between one laboratory's films no better than assuming none. In–Zn and In–Ga–Zn oxides read 0.45 to 0.75, and no oxide of Hf or Zr could be checked. Other temperatures are nearly unchecked, and the cold values can be much lower still, as Si₃N₄'s was at 100 K.", "at_300_k_w_per_m_k": 0.755, "along_x_y_and_z_at_300_k_w_per_m_k": [0.729, 0.797, 0.738], "by_temperature_w_per_m_k": {"100 K": 0.418, "150 K": 0.554, "200 K": 0.647, "250 K": 0.71, "300 K": 0.755, "400 K": 0.808, "500 K": 0.837, "600 K": 0.854}}, "dielectric_response": {"method": "Perturbation theory in r²SCAN+rVV10 by our DFT code, on a shifted 2×2×2 mesh, with the ions' part from the harmonic modes at Γ. One soft mode can dominate that part in a cell.", "known_error": "These weren't themselves checked against measurements. In 356 oxide cells both constants were a median 2% above those of a method in VASP, whose static constant erred by about 25% against measured oxides. That one was 1.6 to 1.8 times too high for five of nine films with much La or Zr, and only 0.4 to 0.6 of the four highest measured constants, those of Nb₂O₅, SrTa₂O₆, LaLuO₃ and a bismuth borate.", "electronic_dielectric_constant": 4.34, "static_dielectric_constant": 16.6, "mean_born_charges_e": {"In": 3.27, "O": -2.08, "Sn": 4.02, "Zn": 2.2}}, "run_times": ["r²SCAN+rVV10 relaxation, perturbation theory with a field and Allen–Feldman sums in our DFT code (100 atoms): 784 s on 16 vCPUs (AMD EPYC)."]}